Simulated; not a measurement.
{"formula": "Cs2PaNp3O12", "space_group": "P-1", "property": "Bader charges", "method": {"name": "r²SCAN+U (U = 1 eV on Np), with Bader's analysis of the density", "program": "our DFT code", "known_error": "In our tests on over 100 crystals, our DFT code's and VASP's mean charges of an element differed by 0.01 e in the median, and by about 0.3 e at most, in perchlorates, where our DFT code's match a calculation with all the electrons."}, "notes": ["Sites are numbered by element in the order of the structure's list, and are given only where an element's atoms differ by 0.05 e or more.", "A Bader charge is not an oxidation state: in a salt it's usually smaller, and in an alloy it also counts how the atoms share the space.", "Our own script averages the atoms' charges, and gives any maximum of the density on a bond between two like atoms of a non-metal or metalloid to those atoms.", "The values leave out spin–orbit coupling.", "The remaining notes are on the crystal's structure and ground state.", "The crystal's structure is within 0.1 Å of space group C2/m.", "Few compounds of Pa have been made, so a missing competing phase is likelier than usual.", "The ground state's moments on neptunium are the spins alone, without the orbital moments that spin–orbit coupling brings. The real moments on neptunium, and their order, may be quite different, or they may vanish.", "With spin–orbit coupling a gap in r²SCAN+U is usually too narrow, so it needn't be nearer the real one than the gap without.", "r²SCAN+U can choose the wrong magnetic order, or give one to a crystal that really has none.", "With a U, an order of the f orbitals can distort a crystal far more than it really does."], "caution": "The crystal's structure or ground state is in some doubt; see the notes after the results.", "values": {"mean_charges_e": {"Cs": 0.93, "Pa": 2.99, "Np": 2.83, "O": -1.11}, "charges_of_unlike_sites_e": {"Np1": 2.75, "Np2": 2.87, "Np3": 2.87, "O1": -1.15, "O2": -1.11, "O3": -1.08, "O4": -1.09, "O5": -1.16, "O6": -1.08}, "mean_basin_volumes_Å3": {"Cs": 41.8, "Pa": 16.0, "Np": 14.6, "O": 17.1}}, "structure": {"cell": {"a": 7.889, "b": 7.899, "c": 7.903, "alpha": 60.23, "beta": 60.42, "gamma": 60.67}, "sites": [["Cs", "2i", 0.3949, 0.3857, 0.8632], ["Pa", "1a", 0, 0, 0], ["Np", "1b", 0, 0, 0.5], ["Np", "1f", 0.5, 0, 0.5], ["Np", "1g", 0, 0.5, 0.5], ["O", "2i", 0.0642, 0.6832, 0.1842], ["O", "2i", 0.0737, 0.0668, 0.2051], ["O", "2i", 0.0831, 0.6648, 0.5494], ["O", "2i", 0.3098, 0.3062, 0.4272], ["O", "2i", 0.3128, 0.934, 0.8186], ["O", "2i", 0.3356, 0.9199, 0.4464]], "relaxed_in": "r²SCAN+U (U = 1 eV on Np)", "starting_structure": "a calculated one from the Alexandria database"}, "ground_state": {"method": "r²SCAN+U", "program": "our DFT code", "energy_above_hull_meV_per_atom": 7, "magnetic_order": "ferrimagnetic", "kind_of_order_is_decided_in_this_method": false}, "notes_on_the_results": {"notes": ["The remaining notes are on the crystal's structure and ground state.", "The crystal's relaxation began in space group R-3m with 18 atoms in the primitive cell, and didn't keep that symmetry.", "The magnetic order is undecided, since the lowest states are too close to rank with confidence."]}, "run_times": {"this_property": ["Our DFT code, r²SCAN+U single point with Bader charges (18 atoms, 144 k-points, spin-polarised): 2.6 min on 16 vCPUs (Intel Xeon)."]}}